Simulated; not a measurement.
{"formula": "TlCuPu2O8", "space_group": "Cmmm", "property": "magnetic ground state among collinear orders", "method": {"name": "r²SCAN", "program": "dft", "known_error": "On compounds of Ce, Yb and the actinides in our tests, it told rightly whether a magnet has a net moment or is an antiferromagnet in 29 of 41, and gave moments to 30 of 43 that have no magnetic order."}, "notes": ["The moments are spins alone, and a site's is that within a sphere whose radius is about 0.4 of its atom's shortest bond.", "A label such as O2 counts that element's sites, in the structure's order.", "The values with spin–orbit coupling rest on a further run, with no atom moved and the spins started along c. All the others leave it out. A small change in an actinide's spin doesn't show that the coupling matters little.", "r²SCAN binds monovalent Cu in oxides too weakly against divalent Cu and the metal, by about 0.1 eV for each Cu atom in our test against measurement. So it makes Cu₂O unstable against CuO and Cu, though the real one is stable.", "A partly filled 5f shell has several states in r²SCAN, and a calculation can end in one that is up to 0.1 eV per atom above the lowest, with another gap and another ranking of the magnetic orders.", "The moments on plutonium are the spins alone, without the orbital moment, which opposes the spin and is usually as large or larger. The real moments on plutonium, and their order, may be quite different, or they may vanish.", "r²SCAN puts the filled 5f levels of plutonium too high and the empty ones too low, which can close a gap.", "Without a U, r²SCAN can turn an insulating oxide or halide with moments into a metal.", "r²SCAN can give a metal moments that are too large, or that the real one lacks, and can choose the wrong order."], "caution": "Some of these results are doubtful; see the notes after them.", "structure": {"cell": {"a": 6.659, "b": 6.456, "c": 7.434}, "sites": [["Tl", "2a", 0, 0, 0], ["Cu", "2d", 0, 0, 0.5], ["Pu", "4l", 0, 0.5, 0.2645], ["O", "4i", 0, 0.3102, 0], ["O", "4j", 0, 0.2929, 0.5], ["O", "8o", 0.2159, 0, 0.2686]], "relaxed_in": "r²SCAN", "starting_structure": "a calculated one from the Alexandria database"}, "values": {"magnetic_order": "antiferromagnetic", "kind_of_order_is_decided_in_this_method": true, "net_moment_μB_per_formula_unit": 0.0, "site_moments_μB": {"Cu": [0.63, -0.63], "Pu": [2.32, -2.32], "O2": [0.15, -0.15], "O3": [0.12, -0.12]}, "with_spin_orbit": {"sizes_of_spin_moments_μB": {"Cu": 0.63, "Pu": 2.15, "O": {"from": 0.01, "to": 0.14}}}, "without_it_on_the_same_k_points": {"sizes_of_spin_moments_μB": {"Cu": 0.63, "Pu": 2.32, "O": {"from": 0.01, "to": 0.15}}}, "list_of_orders": [{"order": "the ground state's order (spins opposed in none of the Pu–Pu pairs at 3.49 Å, all of the Cu–Pu pairs at 3.68 Å, none at 3.76 Å, none of the Pu–Pu pairs at 3.93 Å and all of the Cu–Cu pairs at 4.64 Å)", "energy_meV_per_magnetic_atom": -9.5}, {"order": "spins opposed in none of the Pu–Pu pairs at 3.49 Å, all of the Cu–Pu pairs at 3.68 Å, none at 3.76 Å, all of the Pu–Pu pairs at 3.93 Å and all of the Cu–Cu pairs at 4.64 Å", "energy_meV_per_magnetic_atom": -5.0}, {"order": "spins opposed in none of the Pu–Pu pairs at 3.49 Å, half of the Cu–Pu pairs at 3.68 Å, half at 3.76 Å, none of the Pu–Pu pairs at 3.93 Å and half of the Cu–Cu pairs at 4.64 Å", "energy_meV_per_magnetic_atom": -1.5}, {"order": "parallel spins", "energy_meV_per_magnetic_atom": 0}, {"order": "spins opposed in all of the Pu–Pu pairs at 3.49 Å, half of the Cu–Pu pairs at 3.68 Å, half at 3.76 Å, none of the Pu–Pu pairs at 3.93 Å and half of the Cu–Cu pairs at 4.64 Å", "energy_meV_per_magnetic_atom": 39}]}, "ground_state": {"method": "r²SCAN", "program": "dft", "energy_above_hull_meV_per_atom": 101}, "notes_on_the_results": {"notes": ["By their coarse meshes of k-points, the list's energies can be several meV off.", "Spins are parallel out to 3.50 Å, and opposed in all of the Cu–Pu pairs at 3.67 Å and in none at 3.76 Å. The spins form alternating (010) layers, 3.2 Å apart.", "This is the lowest state found from 14 collinear starts. The list's distances and energies, per Cu or Pu atom, are from rougher runs with fewer k-points, on the structure relaxed from parallel spins. With the two compared states relaxed and with the full k-points, this state lies 9.8 meV per Cu or Pu atom below parallel spins. The list leaves out further states, from +3.5 up.", "Spin–orbit coupling takes the ground state's density of states at the Fermi level from 0.09 to 0.13 per eV per atom."]}}